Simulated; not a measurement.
{"formula": "Li4O(CO3)", "space_group": "Cm", "property": "relaxed structure and formation energy", "method": {"name": "r²SCAN", "program": "dft", "known_error": "On oxides and halides in our tests, it missed measured formation enthalpies by 0.07 eV per atom and volumes by 1% on average. Its competing phases and elements may have used any of our builds. Put on one zero, their energies agreed within 0.13 meV per atom in nine of ten, but about one magnetic run in fifty ended in another state."}, "notes": ["A learned potential took the relaxation's first steps, and DFT finished it. No distortion of lower symmetry was looked for, except any that an order of spins or orbitals brings, so the crystal may be unstable against one.", "The hull is built from a list of measured and predicted phases of these elements, in the same method. Most of those were relaxed by a learned potential and then loosely by DFT, which in a few left the potential's cell as it was.", "A label such as Li1 counts that element's sites, in the structure's order.", "The formation energy is relative to bcc Li, graphite and O₂ molecules.", "The relaxed crystal is itself among the listed phases, one from the Materials Project.", "The gap in r²SCAN is typically 20 to 30% too narrow, by our tests."], "structure": {"cell": {"a": 7.593, "b": 7.494, "c": 3.143, "beta": 97.19}, "sites": [["Li", "2a", 0, 0, 0], ["Li", "2a", 0.3066, 0, 0.0945], ["Li", "4b", 0.1468, 0.2445, 0.5672], ["C", "2a", 0.6043, 0, 0.9708], ["O", "2a", 0.1547, 0, 0.547], ["O", "2a", 0.7498, 0, 0.8045], ["O", "4b", 0.0278, 0.3511, 0.0435]], "relaxed_in": "r²SCAN", "before_relaxation": {"source": "a calculated one from the Materials Project", "space_group": "Cm", "cell": {"a": 7.718, "b": 7.717, "c": 3.183, "beta": 93.81}, "sites": [["Li", "2a", 0, 0, 0], ["Li", "2a", 0.3079, 0, 0.0392], ["Li", "4b", 0.1416, 0.2419, 0.5309], ["C", "2a", 0.6125, 0, 0.9455], ["O", "2a", 0.1553, 0, 0.5179], ["O", "2a", 0.7593, 0, 0.771], ["O", "4b", 0.0345, 0.3541, 0.0222]]}}, "values": {"formation_energy_eV_per_atom": -1.936, "energy_above_hull_meV_per_atom": 74, "cohesive_energy_eV_per_atom": 4.75, "band_gap_eV": 5.04, "gap_is_direct": true, "least_direct_gap_eV": 5.04, "density_g_per_cm3": 1.94, "volume_Å3_per_atom": 9.86, "magnetic_order": "none", "dimensions_of_bonding": 3, "is_polar": true, "nearest_neighbours_Å": {"C–O": 1.28, "Li–O": 1.83}, "neighbours": {"Li1": "5 O (1 at 1.92, 2 at 1.96 and 2 at 2.64 Å) and 3 Li (1 at 2.31 and 2 at 2.61 Å)", "Li2 and Li3": "4 O at 1.83 to 2.17 Å [LiO₄, with angles of 64 to 152°]", "C": "3 O (1 at 1.28 and 2 at 1.29 Å)", "O1": "6 Li at 1.83 to 1.96 Å", "O2": "1 C at 1.28 Å and 3 Li (1 at 1.92 and 2 at 2.17 Å)", "O3": "1 C at 1.29 Å and 4 Li (3 at 1.95 to 2.04 and 1 at 2.64 Å)"}, "shortest_distances_of_other_pairs_Å": {"Li–C": 2.34}, "lowest_mixture_of_other_formulas": [{"formula": "Li2CO3", "space_group": "C2/c", "share_of_atoms": 0.667, "formation_energy_eV_per_atom": -2.024, "structure_is_from": "the Materials Project"}, {"formula": "Li2O", "space_group": "Fm-3m", "share_of_atoms": 0.333, "formation_energy_eV_per_atom": -1.982, "structure_is_from": "the Materials Project"}], "energy_above_that_mixture_meV_per_atom": 74}, "notes_on_the_results": {"notes": ["Through its 5 O, Li1 shares edges with 5 Li, and corners with 8 Li (Li–O–Li 107 to 180°) and 3 C. Through its 4 O, Li2 shares edges with 1 Li and 1 C, and corners with 14 Li (Li–O–Li 89 to 180°). Through its 4 O, Li3 shares edges with 2 Li and 1 C, and corners with 9 Li (Li–O–Li 89 to 174°) and 1 C. Through its 3 O, C shares edges with 3 Li, and corners with 5 Li.", "Learned potentials relaxed some other structures of this formula and put them higher, and DFT didn't calculate them, so one may still be lower. The nearest are in space groups Cmc2_1 and C2, and are estimated to lie about 50 and 55 meV per atom higher.", "No moments survive from a start with parallel spins.", "The band gap is direct, at Γ. The valence bands are as high at the zone-boundary point k = (0.5, 0.5, 0), to within 0.01 eV. Here k is in the reciprocal axes of the conventional cell."]}, "run_times": {"relaxation_and_ground_state": ["The learned potential PET-MAD, first guess at the structure, which DFT may not use (9 atoms): 15 s on 4 vCPUs (AMD EPYC).", "r²SCAN single point, 2 runs (9 atoms): 9 s (108 k-points, spin-polarised) and 11 s (432 k-points) on 4 vCPUs (Intel Xeon).", "r²SCAN relaxation (9 atoms, 108 k-points, 5 steps): 9 s on 4 vCPUs (Intel Xeon).", "r²SCAN single point with band energies, 2 runs (9 atoms, 108 k-points): 6 s (bands at 12 k-points) and 12 s (bands at 187 k-points) on 4 vCPUs (Intel Xeon).", "Together these used 4.1 vCPU-minutes."]}}